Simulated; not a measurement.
{"formula": "Fe3Co", "space_group": "Cmcm", "property": "Bader charges", "method": {"name": "r²SCAN, with Bader's analysis of the density", "program": "our DFT code", "known_error": "In our tests on over 100 crystals, our DFT code's and VASP's mean charges of an element differed by 0.01 e in the median, and by about 0.3 e at most, in perchlorates, where our DFT code's match a calculation with all the electrons."}, "notes": ["Sites are numbered by element in the order of the structure's list, and are given only where an element's atoms differ by 0.05 e or more.", "A Bader charge is not an oxidation state: in a salt it's usually smaller, and in an alloy it also counts how the atoms share the space.", "Our own script averages the atoms' charges, and gives any maximum of the density on a bond between two like atoms of a non-metal or metalloid to those atoms.", "Electrons between the atoms, as in an electride, count as an atom's unless the density has a maximum there.", "The remaining notes are on the crystal's structure and ground state.", "r²SCAN puts the magnetic metals Cr, Fe and Co too low in energy beside many of their compounds, so one that has been made can seem unstable, most of all where that element is among its competing phases.", "r²SCAN can give a metal moments that are too large, or that the real one lacks, and can choose the wrong order."], "values": {"mean_charges_e": {"Fe": 0.09, "Co": -0.26}, "charges_of_unlike_sites_e": {"Fe1": -0.01, "Fe2": 0.13}, "mean_basin_volumes_Å3": {"Fe": 11.3, "Co": 11.9}}, "structure": {"cell": {"a": 5.696, "b": 8.019, "c": 4.012}, "sites": [["Fe", "4c", 0, 0.1221, 0.25], ["Fe", "8g", 0.2477, 0.3746, 0.25], ["Co", "4c", 0, 0.6261, 0.25]], "relaxed_in": "r²SCAN", "starting_structure": "a calculated one from the Alexandria database"}, "ground_state": {"method": "r²SCAN", "program": "our DFT code", "energy_above_hull_meV_per_atom": 6, "magnetic_order": "ferromagnetic"}, "run_times": {"this_property": ["Our DFT code, r²SCAN single point with Bader charges (8 atoms, 864 k-points, spin-polarised): 25 s on 16 vCPUs (AMD EPYC)."]}}